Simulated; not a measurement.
{"formula": "CsSbS2", "space_group": "P2_1/c", "property": "relaxed structure and ground state", "method": {"name": "r²SCAN-L", "program": "VASP 6.6.1", "in_general": "The crystal is relaxed with density functional theory in VASP, a plane-wave PAW code, using r²SCAN-L, a meta-GGA functional that takes the density's Laplacian in place of the orbitals' kinetic energy, with spin. DFT starts from a learned potential's guess (PET-MAD or PET-OMat) where that lies near the starting structure, and from the starting structure too where the guess goes far. A few collinear magnetic orders are tried wherever a moment survives, and the relaxation keeps the starting symmetry unless such an order lowers it. All this is at 0 K, for perfectly ordered crystals, without zero-point energy, spin–orbit coupling, a Hubbard U or long-range dispersion forces. VASP gives the energies, forces and stresses, and our own optimiser moves the atoms and the cell, with the stress corrected for the finite cutoff. With moments it converges badly in VASP at these settings. In our tests on 16 small magnets a tenth of its runs failed, and only four crystals had a result after four or more hours on 16 CPUs. Four elements that it doesn't take here converged in it to energies that seem too low by over 0.1 eV per atom, and a compound could do the same.", "caveats": ["In our tests this functional took one or more elements, which it isn't run on, to energies that seem too low by over 0.1 eV per atom. A compound could do the same."]}, "values": {"volume_Å3_per_atom": 33.62, "density_g_per_cm3": 3.94, "formation_energy_eV_per_atom": -0.862, "band_gap_eV": 2.05, "least_direct_gap_eV": 2.17, "magnetic_order": "none"}, "structure": {"cell": {"a": 7.879, "b": 9.818, "c": 7.077, "beta": 100.7}, "sites": [["Cs", "4e", 0.1512, 0.0733, 0.2835], ["Sb", "4e", 0.3933, 0.6606, 0.3393], ["S", "4e", 0.1892, 0.7477, 0.5397], ["S", "4e", 0.3014, 0.0693, 0.8036]], "relaxed_in": "r²SCAN-L", "starting_structure": "a measured one from the Crystallography Open Database", "before_relaxation": {"space_group": "P2_1/c", "cell": {"a": 7.715, "b": 9.784, "c": 7.059, "beta": 101.44}, "sites": [["Cs", "4e", 0.1556, 0.0738, 0.2877], ["Sb", "4e", 0.3987, 0.6651, 0.3505], ["S", "4e", 0.1885, 0.7451, 0.5447], ["S", "4e", 0.3118, 0.0662, 0.8022]]}}, "measured": ["Measured at an unlisted temperature: a = 7.715 Å, b = 9.784 Å, c = 7.059 Å and β = 101.44° (Doklady Akademii Nauk SSSR 251, 603, 1980; COD 1530125). The relaxed volume is 3.0% larger. In the measured cell, the relaxed fractional coordinates put every atom within 0.10 Å of its measured place."], "notes_on_the_results": {"notes": ["Relaxed CsSbS₂: space group P2_1/c, 16 atoms in the primitive cell, 33.62 Å³ per atom, 3.94 g/cm³", "Neighbours: Cs has 8 S at 3.62 to 3.80 Å. Sb has 4 S (3 at 2.37 to 2.57 and 1 at 3.27 Å) [SbS₃ trigonal pyramid; 1 more S at 3.84 Å]. S1 has 2 Sb at 2.48 and 2.57 Å (103° apart) and 4 Cs (2 at 3.62, 1 at 3.63 and 1 at 3.66 Å). S2 has 2 Sb at 2.37 and 3.27 Å (91° apart) and 4 Cs at 3.65 to 3.80 Å. The shortest Cs–Sb distance is 3.94 Å and Sb–Sb 3.95 Å.", "Formation energy: −0.862 eV per atom, from bcc Cs (space group Im-3m), rhombohedral Sb (space group R-3m) and orthorhombic S₈ (space group Fddd).", "Magnetism: no moments survive from a start with parallel spins.", "Band gap (r²SCAN-L): 2.05 eV, indirect, from a point near k = (0.55, 0.06, −0.26) to a point near k = (0.33, 0, 0). At their nearest, the two edges' k-points lie 0.27 Å⁻¹ apart. The least direct gap is 2.17 eV, at a point near k = (0.5, 0.28, 0). Here k is in the reciprocal axes of the conventional cell."]}, "run_times": {"this_calculation": ["VASP, r²SCAN-L single point, 2 runs (16 atoms): 7.1 min (12 k-points, spin-polarised, light settings) and 11 min (40 k-points) on 16 vCPUs (AMD EPYC).", "The learned potential PET-OMat, finite-difference Hessian to precondition DFT's relaxation (16 atoms): 10 s on 4 vCPUs (AMD EPYC).", "VASP, r²SCAN-L relaxation (16 atoms, 12 k-points, 5 steps): 18 min on 16 vCPUs (AMD EPYC).", "VASP, r²SCAN-L single point with band energies (16 atoms, 20 k-points, bands at 139 k-points): 34 min on 16 vCPUs (AMD EPYC).", "Together these used 19 vCPU-hours."]}}